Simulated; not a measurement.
{"formula": "Gd4Si3S12", "space_group": "R3c", "property": "magnetic ground state among collinear orders", "method": {"name": "r²SCAN", "program": "dft", "known_error": "On compounds whose moments are Gd's in our tests, it told rightly whether a magnet has a net moment or is an antiferromagnet in 74 of 88, and gave a net moment to 14 of the 68 antiferromagnets. Its competing phases and elements may have used any of our builds. Put on one zero, their energies agreed within 0.13 meV per atom in nine of ten, but about one magnetic run in fifty ended in another state."}, "notes": ["The moments are spins alone, and a site's is that within a sphere whose radius is about 0.4 of its atom's shortest bond.", "A label such as Gd1 counts that element's sites, in the structure's order.", "A real form can lie above another if it is made at high pressure or temperature. DFT can also misrank two forms, as r²SCAN puts rutile above anatase, and hcp Co above bcc.", "The gap in r²SCAN is typically 20 to 30% too narrow, by our tests."], "caution": "Some of these results are doubtful; see the notes after them.", "values": {"magnetic_order": "antiferromagnetic", "kind_of_order_is_decided_in_this_method": false, "net_moment_μB_per_formula_unit": 0.0, "site_moments_μB": {"Gd1": [6.98, -6.98], "Gd2": [6.98, -6.98]}, "list_of_orders": [{"order": "spins opposed in all of the Gd1–Gd1 pairs at 3.90 Å, none of the Gd1–Gd2 pairs at 4.70 Å, all of the Gd2–Gd2 pairs at 5.75 Å, all at 6.00 Å and 2/3 at 6.20 Å", "energy_meV_per_magnetic_atom": -0.7}, {"order": "the ground state's order (spins opposed in all of the Gd1–Gd1 pairs at 3.90 Å, 2/3 of the Gd1–Gd2 pairs at 4.70 Å, all of the Gd2–Gd2 pairs at 5.75 Å, 1/3 at 6.00 Å and 2/3 at 6.20 Å)", "energy_meV_per_magnetic_atom": -0.7}, {"order": "spins opposed in all of the Gd1–Gd1 pairs at 3.90 Å, 1/3 of the Gd1–Gd2 pairs at 4.70 Å, all of the Gd2–Gd2 pairs at 5.75 Å, 1/3 at 6.00 Å and 2/3 at 6.20 Å", "energy_meV_per_magnetic_atom": -0.7}, {"order": "parallel spins", "energy_meV_per_magnetic_atom": 0}]}, "structure": {"cell": {"a": 19.02, "c": 7.794}, "sites": [["Gd", "6a", 0, 0, 0], ["Gd", "18b", 0.006, 0.234, 0.2152], ["Si", "18b", 0.1474, 0.4676, 0.3296], ["S", "18b", 0.0652, 0.3982, 0.5275], ["S", "18b", 0.0856, 0.203, 0.5107], ["S", "18b", 0.1244, 0.0619, 0.2491], ["S", "18b", 0.151, 0.3802, 0.1685]], "relaxed_in": "r²SCAN", "starting_structure": "a calculated one from the Materials Project"}, "ground_state": {"method": "r²SCAN", "program": "dft", "energy_above_hull_meV_per_atom": 15}, "notes_on_the_results": {"notes": ["By their coarse meshes of k-points, the list's energies can be several meV off.", "The lowest orders that were compared lie within 1 meV per magnetic atom of each other, so in this method the crystal would order only below about 10 K, if at all, unless other pairs of spins couple more strongly.", "The crystal lies 15 meV per atom above another structure of this formula, a measured one (COD 1535101) in space group P2_1/c.", "The magnetic order is undecided, since the lowest states are too close to rank with confidence. One of them has a net moment of 7.0 μB per formula unit, and the values are for another. Spins are opposed in all of the Gd1–Gd1 pairs at 3.90 Å and in 2/3 of the Gd2–Gd2 pairs at 4.26 Å. The spins form (101) layers 1.8 Å apart, two up and two down. The pairs that S bridges at over 140° are Gd–S–Gd at 5.75 Å (153°), all opposed; and Gd–S–Gd at 6.20 Å (144°), 2/3 opposed.", "This is the lowest state found from 36 collinear starts. The list's distances and energies, per Gd, are from rougher runs with fewer k-points, on the structure relaxed from parallel spins. With the full k-points, and relaxed only where that promised a gain, this state lies 0.7 meV per Gd below parallel spins. Relaxing this order promised next to no gain, so its structure is the one to which the parallel start relaxed. The list leaves out further states, from −0.6 up."]}}